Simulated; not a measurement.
{"formula": "SrAl2TiO6", "space_group": "C2/c", "property": "refractive index and optical absorption", "method": {"name": "r²SCAN by independent particles, moved to HSE06's gap, without excitons, local fields, phonons or spin–orbit coupling", "program": "dft", "known_error": "In our tests on 54 crystals with direct gaps over 1.2 eV, it missed the refractive index measured below the gap by 3% on average, while Abbe numbers were about a quarter too high, and absorption near the edge was often only half the measured."}, "notes": ["The onsets share the error of HSE06's gap. In our tests on 35 oxides of early transition metals to which it gave over 4 eV, HSE06's gap was always wider than the measured one, mostly an edge of absorption, by 1.0 eV on average.", "Coordinates of k are in the reciprocal axes of the conventional cell.", "The remaining notes are on the crystal's structure and ground state.", "In a wide-gap oxide of Ti, V, Nb, Ta, Mo or W, the gap in r²SCAN is typically 0 to 15% below the measured edge of absorption, by our tests."], "structure": {"cell": {"a": 8.649, "b": 11.055, "c": 6.124, "beta": 115.66}, "sites": [["Sr", "4e", 0, 0.1077, 0.25], ["Al", "8f", 0.1263, 0.4278, 0.1646], ["Ti", "4e", 0, 0.7998, 0.25], ["O", "8f", 0.0904, 0.275, 0.0427], ["O", "8f", 0.1203, 0.4545, 0.4559], ["O", "8f", 0.1374, 0.089, 0.7014]], "relaxed_in": "r²SCAN", "starting_structure": "a calculated one from the Alexandria database"}, "values": {"refractive_index_at_long_wavelengths": 1.75, "electronic_permittivity": 3.08, "refractive_index_at_589_nm": 1.78, "refractive_index_at_589_nm_by_polarisation": {"nearly perpendicular to the bc plane": 1.73, "along b": 1.78, "at 5° from c": 1.82}, "birefringence_at_long_wavelengths": 0.088, "birefringence_at_589_nm": 0.092, "abbe_number": 44, "onset_of_direct_absorption_at_1_per_μm_eV": 5.9, "onset_above_band_gap_eV": 0.1, "onset_of_direct_absorption_at_10_per_μm_eV": 6.24, "direct_absorption_at_589_nm_per_μm": 0, "efficiency_of_an_ideal_solar_cell_0.5_μm_thick_by_direct_absorption_percent": 0.0}, "ground_state": {"method": "r²SCAN", "program": "dft", "energy_above_hull_meV_per_atom": 105, "magnetic_order": "none"}, "notes_on_the_results": {"notes": ["Every transition is moved up by 1.34 eV, which makes the least direct gap 5.88 eV, as in HSE06. The band gap in HSE06 is 5.80 eV, and without phonons nothing is absorbed between the two.", "The transition across r²SCAN's least direct gap, at a point near k = (0.56, 0, −0.4), is forbidden or nearly so: its Kane energy 2|p|²/m is under 0.01 eV. The first transition at that point whose mean Kane energy is 1 eV or more lies 2.01 eV higher.", "The polarisations' onsets lie close together: their spread, from where one reaches 1 per μm to where all do, is 0.08 eV.", "Up to 13 eV, the mean ε₂, smoothed by 0.1 eV, has peaks of 2.5 at 6.7 eV and 3.4 at 8.5 eV."]}, "run_times": {"this_property": ["HSE06 single point with band energies (20 atoms, 3×3×3 k-mesh, bands at 9 k-points): 36 s on 16 vCPUs (AMD EPYC).", "r²SCAN single point with independent-particle optics, 2 runs (20 atoms, 60 k-points): 24 s (1 k-point for the optics, 57 empty bands) and 5.5 min (78 empty bands, k·p interpolation between the k-points) on 4 vCPUs (AMD EPYC).", "Together these used 33 vCPU-minutes."]}}